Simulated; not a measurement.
{"material": "amorphous SiO₂/largely crystalline HfO₂ with an oxide layer of 50% Ce and 50% Yb, at 3.6×10¹⁴ cations/cm²", "family": "thinner and thicker dipole layers between amorphous silica and largely crystalline hafnia", "design": {"dopant": "Ce", "codopant": "Yb", "share": 50, "cations": 4}, "added_cations_1e14_per_cm2": {"Ce": 1.81, "Yb": 1.81}, "method": "Learned potentials made this structure. NEP89 quenched the two films, and PET-MAD relaxed them, and then, with every mass set to 25 u, melted the middle of the stack at 5000 K, held it at 3200 K for 4.5 ps, cooled it to 1400 K in 9 ps and then to 100 K, and relaxed it. r²SCAN in VASP at 420 eV (PAW, Γ point, dipole correction) then relaxed it for up to 12 steps, towards 0.12 eV/Å. Atoms tagged 0 stayed where the potentials put them, and those tagged 2 moved as one body. A threshold shift is the vacuum step of a blank, which is the same stack with a layer of HfO₂, less this stack's. The learned potential is poor for open 4f shells, so it melted Lu in place of Yb, and only the DFT relaxation tells the two apart. There Yb is trivalent, with its 4f electrons held in the core, so their levels are left out of the gap. Our DFT code has no PAW file of Eu, Gd or Yb with 4f in the core, so VASP calculated these cells. The undoped ones are our DFT code's. The blank's layer has as many cations as this one. What HSE06 adds to the blank is taken from a blank with eight. No cell was tested for whether bonds still join the silica to the hafnia.", "check_against_measurements": "At this dose the method failed its check. With La, Al and Y, mean shifts from the blank were 0.165 V off, where predicting no shift gives 0.166, though the three came out in the measured order. From the stack with no layer, which wasn't the check's zero, they were 0.05 V off. The measured values were interpolated or scaled from other doses, and the other elements and quantities are unchecked at this one. No measured shift was compared for Ce. No measured shift was compared for Yb.", "limits": "There is no silicon channel, gate metal or fixed charge, and the layer was put at the interface by hand. The potentials have no explicit long-range electrostatics. PET-MAD's energies favour large dipoles more than r²SCAN's do, so it probably exaggerates differences between layers. The slab's free faces can set its gap. The melt's height is fixed by an assumed volume for each oxide, which the added thickness mostly repeats.", "note": "This is one small glass. Its step scatters from glass to glass by 0.6 to 1.2 V, depending on the layer, so only the mean of many is a prediction. A state's shares are of its weight inside VASP's PAW spheres, and another division would give other shares.", "zero_of_the_shifts": "The blank only adds HfO₂ to HfO₂, which should shift nothing, yet its vacuum step lies 0.21 ± 0.05 V from that of the stack with no layer, for an unknown cause. So the zero of these shifts is unsure by about that much, and those from the blank were mostly more negative than the measured ones.", "threshold_shift_of_all_cells_V": {"mean": -0.228, "standard_error": 0.074, "cells": 122, "mean_from_the_stack_with_no_layer": -0.015}, "r2SCAN": {"vacuum_step_hafnia_less_silica_eV": -0.214, "slab_gap_eV": 0.812, "highest_filled_state_shares": {"Si": 0.0, "O": 0.95, "Hf": 0.05, "Yb": 0.0, "Ce": 0.0}, "lowest_empty_state_shares": {"Si": 0.0, "O": 0.01, "Hf": 0.0, "Yb": 0.0, "Ce": 0.99}, "threshold_shift_V": -1.046, "largest_force_left_eV_per_angstrom": 0.087, "dopants": {"Ce": {"effective_coordination_number": 5.68, "oxygen_bond_angstrom": 2.3, "share_of_its_oxygens_on_Si": 0.31, "share_of_its_oxygens_on_Hf": 0.85}, "Yb": {"effective_coordination_number": 4.9, "oxygen_bond_angstrom": 2.207, "share_of_its_oxygens_on_Si": 0.36, "share_of_its_oxygens_on_Hf": 0.91}}, "Si_O_Si_bridges": 42, "oxygens_on_one_Si": 12, "O_O_bonds": 0}, "structure_from_the_learned_potentials": {"cell_angstrom": [10.5, 10.5, 28.0], "elements": "Si O Si O O O O O O Si O O O O Si Si O Si O Si O O O O Si O Si Si O O Si O O Si Si Si O O O Si O Si O O O Si Si Si Si O O O O O O O O O O O Si Si O O Si O O Si O O O O O O O Hf Hf O O Hf O O O Hf O O Hf O Hf O O Hf O Hf O O Hf Hf O O Hf O O Hf O O O O Hf Hf Hf O O O O O Hf O Hf O O O O O O O O Hf Hf O O O Hf Hf Hf O O O O O O Hf Hf O O O Yb O Yb O Ce O Ce O O", "tags": "00010100001101010001111001111001111101100101001000011001000111011110001111212111112121212121211111221211212122221112212222211211122122121222122211111111111", "positions_angstrom": [[9.522, 5.212, 6.464], [1.116, 10.161, 7.675], [8.882, 2.516, 6.458], [1.176, 10.435, 12.24], [2.77, 6.05, 5.632], [8.664, 2.309, 12.649], [8.828, 3.955, 5.681], [6.67, 3.954, 9.03], [2.35, 8.626, 5.75], [1.227, 9.735, 6.085], [9.893, 8.441, 12.691], [2.829, 4.796, 12.822], [7.623, 1.512, 6.19], [4.184, 8.356, 10.049], [9.323, 7.994, 6.404], [3.489, 4.464, 9.19], [2.025, 3.406, 5.37], [4.542, 7.228, 8.915], [2.175, 1.933, 7.42], [2.023, 0.985, 11.38], [8.312, 0.474, 10.751], [1.138, 1.273, 10.01], [2.218, 2.48, 11.922], [5.944, 7.46, 8.096], [6.15, 8.318, 6.716], [3.641, 0.339, 11.37], [9.13, 2.38, 14.234], [9.821, 7.886, 9.54], [3.253, 0.185, 8.957], [8.635, 5.38, 7.832], [1.447, 2.0, 5.963], [5.963, 10.05, 9.963], [6.35, 2.191, 11.03], [5.877, 6.762, 15.332], [9.607, 5.269, 11.212], [1.897, 4.096, 11.723], [1.71, 0.561, 5.242], [4.309, 3.109, 9.595], [8.792, 8.675, 18.104], [3.375, 7.465, 6.2], [9.518, 6.581, 5.622], [7.592, 1.394, 11.862], [7.717, 8.217, 6.296], [4.443, 5.743, 9.509], [3.365, 7.484, 7.826], [2.111, 4.739, 6.346], [0.741, 8.844, 11.937], [8.258, 4.146, 8.807], [6.875, 0.624, 7.357], [3.033, 4.495, 7.641], [9.944, 7.774, 7.91], [6.788, 0.491, 12.937], [0.356, 4.509, 11.93], [5.924, 9.937, 6.809], [8.842, 2.826, 8.055], [8.316, 8.483, 9.884], [4.935, 7.755, 5.745], [0.576, 4.932, 6.844], [10.242, 9.147, 5.716], [0.455, 8.802, 10.298], [7.622, 9.934, 9.717], [5.856, 2.656, 9.511], [5.98, 1.523, 8.349], [10.06, 6.42, 10.161], [4.278, 9.985, 10.0], [8.891, 4.159, 10.272], [0.236, 2.348, 14.443], [1.67, 0.915, 8.572], [10.326, 1.927, 6.086], [8.086, 10.448, 8.202], [2.222, 4.474, 10.176], [1.948, 7.934, 12.52], [8.166, 8.652, 14.706], [2.646, 9.266, 15.231], [1.245, 4.645, 22.753], [1.548, 1.218, 15.626], [8.251, 6.09, 21.223], [5.712, 3.256, 14.015], [6.393, 0.073, 16.979], [10.098, 10.318, 18.316], [4.76, 3.863, 16.249], [8.728, 3.816, 14.926], [6.494, 2.254, 20.747], [3.767, 4.026, 14.476], [1.239, 2.201, 22.691], [4.557, 6.224, 14.555], [2.994, 3.497, 22.33], [5.789, 8.301, 15.783], [6.495, 3.504, 22.334], [0.093, 0.183, 16.493], [4.748, 9.895, 22.75], [2.814, 2.046, 18.538], [9.992, 7.497, 20.732], [4.251, 9.718, 16.38], [1.382, 6.325, 19.133], [3.141, 3.952, 18.497], [9.029, 7.075, 13.871], [7.099, 10.218, 15.025], [6.498, 10.224, 20.937], [8.251, 9.902, 22.748], [3.91, 5.296, 17.388], [2.998, 4.968, 20.938], [8.352, 0.801, 19.043], [6.612, 1.516, 18.365], [9.995, 10.223, 20.926], [3.168, 0.806, 16.916], [2.993, 2.247, 20.742], [5.089, 0.067, 14.712], [4.749, 0.838, 21.228], [9.998, 8.751, 22.316], [1.246, 0.835, 21.215], [9.987, 2.251, 20.736], [1.382, 2.677, 16.895], [3.127, 2.134, 14.373], [3.042, 7.134, 16.907], [8.247, 2.209, 22.699], [4.749, 6.086, 21.226], [4.718, 1.307, 19.06], [3.0, 8.749, 22.32], [6.509, 7.502, 20.741], [3.002, 7.495, 20.737], [3.0, 10.22, 20.929], [4.742, 4.647, 22.758], [9.935, 5.738, 17.131], [0.248, 6.39, 14.608], [1.248, 7.454, 22.685], [4.46, 8.966, 18.285], [2.731, 7.887, 18.739], [10.001, 7.038, 18.538], [8.258, 7.458, 22.698], [6.498, 4.974, 20.944], [1.209, 0.914, 19.117], [8.246, 0.842, 21.221], [1.248, 6.081, 21.219], [6.764, 4.079, 15.636], [4.741, 2.204, 22.704], [7.091, 3.034, 17.257], [4.754, 7.455, 22.696], [8.248, 4.652, 22.755], [9.997, 4.968, 20.934], [0.925, 8.742, 18.45], [6.504, 8.752, 22.326], [9.994, 3.498, 22.326], [1.249, 9.895, 22.74], [7.206, 6.083, 14.683], [8.32, 1.254, 15.046], [0.319, 4.412, 15.877], [2.424, 4.975, 15.675], [4.808, 1.395, 13.184], [5.992, 5.943, 16.792], [2.314, 7.219, 14.546], [8.105, 6.36, 19.11], [6.564, 7.717, 18.456], [8.652, 5.88, 12.322], [4.624, 6.378, 19.039]]}, "structure_after_r2SCAN": {"cell_angstrom": [10.5, 10.5, 28.0], "elements": "Si O Si O O O O O O Si O O O O Si Si O Si O Si O O O O Si O Si Si O O Si O O Si Si Si O O O Si O Si O O O Si Si Si Si O O O O O O O O O O O Si Si O O Si O O Si O O O O O O O Hf Hf O O Hf O O O Hf O O Hf O Hf O O Hf O Hf O O Hf Hf O O Hf O O Hf O O O O Hf Hf Hf O O O O O Hf O Hf O O O O O O O O Hf Hf O O O Hf Hf Hf O O O O O O Hf Hf O O O Yb O Yb O Ce O Ce O O", "tags": "00010100001101010001111001111001111101100101001000011001000111011110001111212111112121212121211111221211212122221112212222211211122122121222122211111111111", "positions_angstrom": [[9.522, 5.212, 6.464], [1.116, 10.161, 7.675], [8.882, 2.516, 6.458], [1.031, 10.51, 12.234], [2.77, 6.05, 5.632], [8.388, 2.417, 12.678], [8.828, 3.955, 5.681], [6.67, 3.954, 9.03], [2.35, 8.626, 5.75], [1.227, 9.735, 6.085], [9.686, 8.554, 12.664], [2.825, 4.83, 12.714], [7.623, 1.512, 6.19], [4.158, 8.35, 10.047], [9.323, 7.994, 6.404], [3.457, 4.478, 9.187], [2.025, 3.406, 5.37], [4.542, 7.228, 8.915], [2.175, 1.933, 7.42], [1.936, 0.992, 11.358], [8.178, 0.492, 10.821], [1.08, 1.295, 9.979], [2.22, 2.49, 11.872], [5.944, 7.46, 8.096], [6.15, 8.318, 6.716], [3.533, 0.31, 11.369], [8.766, 2.547, 14.276], [9.776, 7.904, 9.54], [3.23, 0.193, 8.958], [8.635, 5.38, 7.832], [1.447, 2.0, 5.963], [5.912, 10.054, 9.948], [6.209, 2.22, 11.007], [5.558, 7.008, 15.374], [9.551, 5.3, 11.245], [1.85, 4.116, 11.676], [1.71, 0.561, 5.242], [4.265, 3.118, 9.546], [8.277, 8.899, 18.076], [3.375, 7.465, 6.2], [9.518, 6.581, 5.622], [7.39, 1.428, 11.886], [7.717, 8.217, 6.296], [4.422, 5.746, 9.515], [3.365, 7.484, 7.826], [2.111, 4.739, 6.346], [0.57, 8.922, 11.954], [8.258, 4.146, 8.807], [6.875, 0.624, 7.357], [3.033, 4.495, 7.641], [9.944, 7.774, 7.91], [6.506, 0.594, 12.953], [0.314, 4.524, 11.933], [5.924, 9.937, 6.809], [8.842, 2.826, 8.055], [8.264, 8.495, 9.869], [4.935, 7.755, 5.745], [0.576, 4.932, 6.844], [10.242, 9.147, 5.716], [0.376, 8.854, 10.304], [7.577, 9.953, 9.73], [5.81, 2.678, 9.479], [5.98, 1.523, 8.349], [10.014, 6.458, 10.2], [4.233, 9.98, 10.019], [8.871, 4.189, 10.278], [-0.124, 2.54, 14.473], [1.67, 0.915, 8.572], [10.326, 1.927, 6.086], [8.086, 10.448, 8.202], [2.153, 4.473, 10.122], [1.746, 8.019, 12.596], [7.821, 8.859, 14.565], [2.358, 9.428, 15.361], [0.723, 4.857, 22.73], [1.142, 1.461, 15.675], [7.728, 6.302, 21.2], [5.394, 3.411, 14.064], [5.923, 0.384, 16.978], [9.623, 10.541, 18.318], [4.428, 4.091, 16.262], [8.356, 3.991, 14.947], [5.971, 2.467, 20.724], [3.43, 4.148, 14.509], [0.716, 2.414, 22.668], [4.186, 6.479, 14.677], [2.472, 3.71, 22.307], [5.501, 8.548, 15.867], [5.973, 3.717, 22.311], [-0.303, 0.4, 16.514], [4.226, 10.108, 22.727], [2.33, 2.281, 18.572], [9.47, 7.709, 20.71], [3.936, 10.1, 16.441], [0.848, 6.544, 19.132], [2.774, 4.159, 18.471], [8.719, 7.244, 13.829], [6.739, 10.38, 15.016], [5.976, 10.436, 20.914], [7.729, 10.114, 22.725], [3.532, 5.502, 17.382], [2.476, 5.181, 20.915], [7.843, 0.993, 19.033], [6.143, 1.793, 18.409], [9.473, 10.436, 20.903], [2.747, 1.091, 16.94], [2.471, 2.46, 20.719], [4.748, 0.24, 14.671], [4.226, 1.051, 21.205], [9.476, 8.963, 22.293], [0.724, 1.048, 21.192], [9.465, 2.463, 20.713], [0.939, 2.911, 16.939], [2.788, 2.291, 14.417], [2.45, 7.184, 16.967], [7.724, 2.421, 22.676], [4.226, 6.299, 21.204], [4.227, 1.503, 19.053], [2.477, 8.962, 22.297], [5.986, 7.715, 20.718], [2.48, 7.708, 20.714], [2.478, 10.432, 20.906], [4.22, 4.86, 22.735], [9.456, 5.985, 17.105], [-0.117, 6.582, 14.653], [0.726, 7.666, 22.663], [3.944, 9.12, 18.214], [2.202, 8.072, 18.727], [9.498, 7.262, 18.532], [7.736, 7.671, 22.675], [5.975, 5.187, 20.921], [0.709, 1.124, 19.102], [7.724, 1.055, 21.198], [0.725, 6.294, 21.196], [6.415, 4.297, 15.672], [4.219, 2.417, 22.681], [6.717, 3.272, 17.297], [4.231, 7.667, 22.673], [7.725, 4.865, 22.732], [9.475, 5.181, 20.911], [0.413, 8.948, 18.444], [5.981, 8.964, 22.303], [9.471, 3.711, 22.303], [0.727, 10.108, 22.718], [6.856, 6.315, 14.666], [7.942, 1.431, 15.09], [-0.087, 4.639, 15.908], [2.043, 5.107, 15.597], [4.53, 1.591, 13.17], [5.657, 6.174, 16.828], [1.979, 7.42, 14.679], [7.615, 6.588, 19.098], [6.087, 7.943, 18.468], [8.575, 5.913, 12.345], [4.157, 6.598, 19.024]]}, "run_times": ["melt and quench of 2 cells with the learned potential PET-MAD, 64 runs (155 atoms): 1,972 to 4,486 s each on 4 vCPUs (AMD EPYC, Intel Xeon).", "r²SCAN relaxation in VASP, 128 runs (155 atoms): 1,279 to 12,850 s each on 16 vCPUs (AMD EPYC, Intel Xeon).", "HSE06 single point in VASP, 4 runs (155 atoms): 1,274 to 2,523 s each on 16 vCPUs (AMD EPYC, Intel Xeon)."]}